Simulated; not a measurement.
{"formula": "NaAl11O17", "space_group": "P6_3/mmc", "property": "the elastic constants, and the bulk, shear and Young's moduli", "method": {"name": "small strains, starting from the crystal as relaxed in r²SCAN+D4", "program": "our DFT code", "run_in": "r²SCAN+D4", "as_run": ["Our DFT code strained the relaxed crystal, in r²SCAN+D4."], "in_general": "The cell is strained slightly along each independent direction, its atoms are relaxed, and the elastic constants are read from the stresses, in the ground state's own method and magnetic order. The moduli are Hill's means for a dense polycrystal at 0 K. They say how a perfect crystal gives at first, and nothing of when it yields or breaks. Our DFT code, VASP or ABINIT gives the forces and stresses, and our own scripts fit the constants to them. Outside our DFT code they also relax the atoms, and they correct VASP's stress for its cutoff.", "caveats": ["Real β-alumina has extra Na and O, disordered in its conducting planes. This is the ideal NaAl₁₁O₁₇."]}, "notes": ["Our DFT code strained the relaxed crystal, in r²SCAN+D4."], "caution": "Some of these results are doubtful; see the notes after them.", "structure": {"cell": {"a": 5.584, "c": 22.527}, "sites": [["Na", "2c", "1/3", "2/3", 0.25], ["Al", "2a", 0, 0, 0], ["Al", "4f", "1/3", "2/3", 0.5248], ["Al", "4f", "1/3", "2/3", 0.6755], ["Al", "12k", 0.1674, 0.3348, 0.1068], ["O", "2d", "1/3", "2/3", 0.75], ["O", "4e", 0, 0, 0.1416], ["O", "4f", "1/3", "2/3", 0.0553], ["O", "12k", 0.1571, 0.3142, 0.5498], ["O", "12k", 0.4967, 0.9934, 0.146]], "relaxed_in": "r²SCAN+D4", "starting_structure": "a calculated one from the Materials Project"}, "values": {"bulk_modulus_in_GPa": null, "shear_modulus_in_GPa": null, "Young's_modulus_in_GPa": null}, "notes_on_the_results": {"notes": ["Stiffness: no reliable result. By the program dftd4, D4's coefficients change steeply with the strain, as they do at a step in that term, so the stresses give no reliable elastic constants.", "A linear fit to the stresses all the same gives, in GPa, C₁₁ = 350, C₁₂ = 135, C₁₃ = 70.1, C₃₃ = 279, C₄₄ = 40.9 (atoms relaxed under strains of about 1%, x along a and y in the plane of a and b). Hill's mean of those gives a bulk modulus of 167 GPa and a shear modulus of 75.6 GPa. These numbers may be far off, and don't count as results."]}, "run_times": {"this_calculation": ["Our DFT code, r²SCAN+D4 relaxation in a fixed cell for the elastic constants, 5 runs (58 atoms, 54 k-points): from 20 s (2 steps) to 85 s (8 steps) on 16 vCPUs (AMD EPYC), summing to 3.4 min.", "dftd4, D4 dispersion coefficients under strain (58 atoms): 3 s on 4 vCPUs (AMD EPYC).", "Together these used 55 vCPU-minutes."]}}